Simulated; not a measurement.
{"material": "amorphous SiO₂/largely crystalline HfO₂ with an oxide layer of 75% Ba and 25% Pb", "family": "dipole layers between amorphous silica and largely crystalline hafnia", "design": {"dopant": "Pb", "codopant": "Ba", "share": 75}, "added_cations_1e14_per_cm2": {"Ba": 5.44, "Pb": 1.81}, "method": "Learned potentials made this structure. NEP89 quenched the two films, and PET-MAD relaxed them, and then, with every mass set to 25 u, melted the middle of the stack at 5000 K, held it at 3200 K for 4.5 ps, cooled it to 1400 K in 9 ps and then to 100 K, and relaxed it. r²SCAN at 500 eV (PAW, Γ point, dipole correction) then relaxed it for up to 12 steps, towards 0.12 eV/Å. Atoms tagged 0 stayed where the potentials put them, and those tagged 2 moved as one body. The undoped stacks' and crystalline oxides' values were calculated beforehand in the DFT code, with the same PAW files. A threshold shift is the vacuum step of a blank, which is the same stack with a layer of HfO₂, less this stack's.", "check_against_measurements": "This method missed its check: for six elements, differences between mean shifts were 0.32 V off, where 0.25 was allowed and predicting no change gives 0.44. That supports a large change's direction, and not its size. The other quantities are unchecked. No measured shift was compared for Ba. No measured shift was compared for Pb.", "limits": "There is no silicon channel, gate metal or fixed charge, and the layer was put at the interface by hand. The potentials have no explicit long-range electrostatics. PET-MAD's energies favour large dipoles more than r²SCAN's do, so it probably exaggerates differences between layers. The slab's free faces can set its gap. The melt's height is fixed by an assumed volume for each oxide, which the added thickness mostly repeats.", "note": "This is one small glass. Its step scatters from glass to glass by 0.6 to 1.2 V, depending on the layer, so only the mean of many is a prediction. A state's shares are as the DFT code divides it among the atoms, and another division would give other shares.", "zero_of_the_shifts": "The blank only adds HfO₂ to HfO₂, which should shift nothing, yet its vacuum step lies 0.26 ± 0.05 V from that of the stack with no layer, for an unknown cause. So the zero of these shifts is unsure by about that much, and those from the blank were mostly more negative than the measured ones.", "threshold_shift_of_all_cells_V": {"mean": -1.368, "standard_error": 0.085, "cells": 128, "mean_from_the_stack_with_no_layer": -1.103}, "r2SCAN": {"vacuum_step_hafnia_less_silica_eV": 1.317, "slab_gap_eV": 3.904, "highest_filled_state_shares": {"Si": 0.02, "O": 0.95, "Hf": 0.01, "Ba": 0.02, "Pb": 0.0}, "lowest_empty_state_shares": {"Si": 0.02, "O": 0.39, "Hf": 0.06, "Ba": 0.19, "Pb": 0.35}, "threshold_shift_V": -1.713, "largest_force_left_eV_per_angstrom": 0.108, "dopants": {"Ba": {"effective_coordination_number": 5.44, "oxygen_bond_angstrom": 2.676, "share_of_its_oxygens_on_Si": 0.68, "share_of_its_oxygens_on_Hf": 0.44}, "Pb": {"effective_coordination_number": 2.96, "oxygen_bond_angstrom": 2.285, "share_of_its_oxygens_on_Si": 0.67, "share_of_its_oxygens_on_Hf": 0.33}}, "Si_O_Si_bridges": 40, "oxygens_on_one_Si": 16, "O_O_bonds": 0}, "structure_from_the_learned_potentials": {"cell_angstrom": [10.5, 10.5, 31.0], "elements": "Si O O Si Si Si Si O O Si Si O Si O O O O O O Si O O Si O O O O Si O Si O Si O O O O O O Si O O O Si O Si O Si Si O Si O Si Si O O Si O O O O O O O Si O Si O O O O O O O O O O Hf O O O O O O Hf Hf O Hf Hf Hf Hf O Hf O O Hf Hf Hf O O O O O O Hf Hf O O O O O O O Hf O O Hf O O O O O Hf O Hf O O O O O O O Hf O Hf O Hf Hf O O O Hf O Hf Hf Ba Pb Pb O Ba O O Ba Ba O Ba O O O O Ba", "tags": "1110011111001010100011011001101010001010101110000111001010011011011101011112112112111111121112112111212211211121221112212111221212211211211122111111111111111111", "positions_angstrom": [[8.849, 2.176, 14.029], [3.818, 3.937, 11.136], [2.802, 8.248, 12.218], [3.596, 3.694, 6.782], [5.059, 10.08, 8.602], [8.914, 4.362, 11.912], [2.201, 6.749, 12.188], [3.346, 10.039, 14.142], [2.416, 0.168, 11.758], [3.897, 0.541, 11.08], [6.963, 6.134, 8.369], [6.933, 4.547, 8.66], [2.335, 9.61, 13.023], [4.485, 0.013, 5.391], [5.86, 5.328, 11.576], [4.47, 0.942, 7.905], [4.043, 0.47, 16.697], [0.477, 1.61, 8.049], [4.698, 9.013, 7.454], [1.615, 8.083, 7.24], [2.762, 3.503, 15.008], [10.188, 5.824, 9.492], [4.222, 6.594, 6.734], [0.014, 4.306, 11.545], [8.158, 3.454, 10.822], [10.227, 4.294, 7.391], [6.672, 10.283, 8.768], [6.911, 6.566, 11.412], [4.908, 8.529, 17.003], [5.058, 1.201, 6.388], [8.691, 3.716, 13.372], [3.952, 9.093, 5.99], [9.946, 0.062, 9.861], [4.401, 7.62, 5.454], [2.312, 8.982, 6.031], [0.42, 6.954, 7.168], [0.884, 6.804, 13.135], [8.428, 6.353, 7.666], [4.215, 3.078, 9.802], [5.656, 6.439, 7.477], [3.687, 6.066, 15.413], [4.059, 3.789, 8.329], [3.619, 9.546, 17.286], [3.363, 1.734, 10.085], [7.204, 3.251, 9.545], [4.502, 2.638, 5.938], [7.608, 0.792, 7.869], [0.862, 3.185, 7.866], [8.03, 2.126, 8.74], [10.287, 8.102, 13.313], [6.492, 7.775, 12.333], [0.802, 4.971, 10.281], [9.959, 5.845, 7.907], [2.048, 3.235, 6.765], [0.817, 9.413, 13.564], [10.395, 0.1, 8.302], [6.95, 6.938, 9.8], [1.39, 3.783, 9.292], [3.802, 5.15, 6.133], [4.397, 9.835, 10.036], [5.052, 0.804, 12.116], [8.996, 0.065, 7.44], [3.481, 5.941, 12.734], [4.535, 4.792, 12.31], [0.916, 9.347, 8.041], [3.971, 4.51, 15.222], [5.778, 2.65, 9.959], [9.381, 8.418, 12.09], [6.688, 1.162, 6.553], [1.886, 6.055, 10.762], [2.917, 7.122, 7.649], [8.334, 5.857, 11.872], [3.768, 10.095, 21.495], [1.443, 3.498, 20.926], [9.33, 7.41, 21.852], [6.9, 0.122, 25.609], [6.136, 7.785, 18.384], [10.091, 2.238, 15.072], [8.83, 5.898, 23.969], [7.32, 7.066, 16.841], [3.502, 9.767, 18.976], [10.094, 3.858, 23.227], [2.432, 4.984, 18.287], [8.968, 2.772, 16.791], [9.965, 7.597, 19.82], [6.469, 3.944, 21.142], [3.125, 1.107, 19.936], [5.576, 5.956, 20.968], [0.343, 2.24, 22.243], [5.428, 5.698, 24.478], [1.142, 8.558, 20.862], [5.747, 2.19, 22.534], [6.075, 5.561, 18.895], [3.741, 9.29, 24.437], [7.168, 9.92, 20.865], [0.025, 5.803, 22.638], [7.767, 7.476, 23.262], [0.598, 6.047, 20.665], [7.499, 3.396, 18.121], [6.765, 9.562, 18.955], [6.812, 4.7, 25.452], [4.044, 2.498, 18.875], [0.532, 7.399, 23.733], [5.66, 9.741, 24.418], [3.145, 8.45, 20.599], [9.177, 9.789, 20.897], [7.574, 2.565, 23.519], [6.428, 5.927, 22.778], [9.509, 1.995, 20.663], [3.789, 7.335, 22.137], [2.152, 2.361, 23.353], [10.194, 6.24, 18.256], [2.904, 0.433, 23.181], [6.226, 7.769, 24.589], [4.862, 4.026, 16.514], [7.793, 2.972, 20.058], [3.977, 4.858, 20.665], [6.546, 0.154, 22.801], [4.786, 3.985, 23.455], [9.576, 7.721, 14.742], [3.674, 6.43, 24.98], [3.057, 3.942, 22.309], [9.138, 1.098, 17.97], [10.346, 0.441, 19.45], [8.709, 9.156, 23.88], [10.053, 0.69, 23.324], [6.635, 8.156, 21.628], [9.065, 2.285, 25.558], [10.226, 9.141, 18.524], [2.001, 5.524, 22.946], [4.621, 1.176, 24.005], [0.702, 4.54, 19.284], [3.959, 2.15, 21.55], [8.342, 0.814, 24.439], [9.029, 4.586, 19.863], [10.368, 9.178, 22.636], [8.467, 3.941, 24.654], [8.007, 7.211, 19.36], [1.427, 0.742, 21.287], [1.522, 1.173, 18.751], [2.624, 7.557, 23.736], [1.619, 9.488, 23.485], [8.191, 5.491, 18.165], [4.287, 4.337, 18.45], [4.847, 7.984, 14.408], [0.321, 1.412, 11.34], [7.849, 6.088, 14.796], [2.285, 8.863, 16.749], [7.569, 9.953, 11.388], [8.988, 1.136, 12.82], [6.634, 1.397, 20.709], [8.656, 9.47, 16.582], [1.788, 1.559, 16.209], [4.626, 7.398, 19.686], [5.083, 1.568, 14.673], [8.754, 4.794, 16.289], [4.939, 4.212, 13.785], [7.666, 1.923, 15.136], [0.07, 3.412, 17.74], [1.312, 6.583, 16.204]]}, "structure_after_r2SCAN": {"cell_angstrom": [10.5, 10.5, 31.0], "elements": "Si O O Si Si Si Si O O Si Si O Si O O O O O O Si O O Si O O O O Si O Si O Si O O O O O O Si O O O Si O Si O Si Si O Si O Si Si O O Si O O O O O O O Si O Si O O O O O O O O O O Hf O O O O O O Hf Hf O Hf Hf Hf Hf O Hf O O Hf Hf Hf O O O O O O Hf Hf O O O O O O O Hf O O Hf O O O O O Hf O Hf O O O O O O O Hf O Hf O Hf Hf O O O Hf O Hf Hf Ba Pb Pb O Ba O O Ba Ba O Ba O O O O Ba", "tags": "1110011111001010100011011001101010001010101110000111001010011011011101011112112112111111121112112111212211211121221112212111221212211211211122111111111111111111", "positions_angstrom": [[9.216, 2.054, 14.044], [3.852, 3.919, 11.134], [2.841, 8.205, 12.091], [3.596, 3.694, 6.782], [5.059, 10.08, 8.602], [8.935, 4.282, 11.955], [2.287, 6.698, 12.187], [3.662, 9.833, 14.092], [2.56, 0.173, 11.86], [3.989, 0.527, 11.081], [6.963, 6.134, 8.369], [6.933, 4.547, 8.66], [2.549, 9.514, 13.03], [4.485, 0.013, 5.391], [5.918, 5.278, 11.52], [4.47, 0.942, 7.905], [4.757, 0.257, 16.646], [0.477, 1.61, 8.049], [4.698, 9.013, 7.454], [1.615, 8.083, 7.24], [3.363, 2.866, 15.153], [10.206, 5.828, 9.49], [4.222, 6.594, 6.734], [0.024, 4.246, 11.53], [8.14, 3.417, 10.851], [10.227, 4.294, 7.391], [6.672, 10.283, 8.768], [6.969, 6.517, 11.436], [5.723, 8.347, 17.035], [5.058, 1.201, 6.388], [8.824, 3.578, 13.405], [3.952, 9.093, 5.99], [9.978, 0.048, 9.86], [4.401, 7.62, 5.454], [2.312, 8.982, 6.031], [0.42, 6.954, 7.168], [1.031, 6.747, 13.209], [8.428, 6.353, 7.666], [4.225, 3.064, 9.8], [5.656, 6.439, 7.477], [3.519, 5.677, 15.325], [4.059, 3.789, 8.329], [4.432, 9.359, 17.34], [3.388, 1.711, 10.097], [7.209, 3.252, 9.555], [4.502, 2.638, 5.938], [7.608, 0.792, 7.869], [0.862, 3.185, 7.866], [8.03, 2.126, 8.74], [10.491, 8.071, 13.456], [6.572, 7.728, 12.363], [0.798, 4.956, 10.291], [9.959, 5.845, 7.907], [2.048, 3.235, 6.765], [1.087, 9.333, 13.734], [10.395, 0.1, 8.302], [6.998, 6.918, 9.813], [1.39, 3.783, 9.292], [3.802, 5.15, 6.133], [4.371, 9.808, 10.011], [5.225, 0.789, 12.011], [8.996, 0.065, 7.44], [3.595, 5.924, 12.702], [4.62, 4.745, 12.304], [0.916, 9.347, 8.041], [4.179, 4.229, 15.272], [5.782, 2.633, 9.917], [9.576, 8.426, 12.248], [6.688, 1.162, 6.553], [1.908, 5.994, 10.782], [2.917, 7.122, 7.649], [8.381, 5.788, 11.906], [4.336, 9.822, 21.526], [2.011, 3.226, 20.974], [9.913, 7.142, 21.931], [7.482, -0.166, 25.662], [6.747, 7.488, 18.564], [10.564, 2.177, 14.935], [9.412, 5.611, 24.021], [7.924, 6.782, 17.043], [4.272, 9.552, 19.004], [10.676, 3.57, 23.28], [2.955, 4.893, 18.419], [9.639, 2.582, 16.797], [10.493, 7.35, 19.906], [7.072, 3.645, 21.211], [3.714, 0.858, 19.966], [6.18, 5.589, 21.027], [0.91, 1.949, 22.277], [6.009, 5.411, 24.531], [1.728, 8.336, 20.803], [6.326, 1.91, 22.59], [6.644, 5.219, 18.956], [4.322, 9.002, 24.489], [7.779, 9.652, 20.97], [0.604, 5.514, 22.705], [8.348, 7.189, 23.315], [1.16, 5.814, 20.736], [8.15, 3.09, 18.161], [7.399, 9.294, 19.055], [7.394, 4.412, 25.505], [4.519, 2.316, 18.881], [1.114, 7.112, 23.785], [6.242, 9.453, 24.471], [3.739, 8.179, 20.621], [9.784, 9.47, 20.926], [8.156, 2.277, 23.572], [7.009, 5.646, 22.829], [10.086, 1.649, 20.671], [4.328, 7.092, 22.166], [2.734, 2.074, 23.406], [10.696, 5.957, 18.38], [3.486, 0.146, 23.234], [6.807, 7.481, 24.641], [5.259, 4.124, 16.505], [8.385, 2.665, 20.105], [4.561, 4.554, 20.738], [7.127, -0.134, 22.854], [5.368, 3.698, 23.508], [9.805, 7.71, 14.892], [4.255, 6.142, 25.033], [3.627, 3.647, 22.386], [9.86, 0.844, 17.886], [10.957, 0.106, 19.443], [9.29, 8.868, 23.932], [10.634, 0.402, 23.376], [7.198, 7.903, 21.688], [9.646, 1.998, 25.611], [10.694, 8.825, 18.488], [2.582, 5.237, 22.999], [5.202, 0.888, 24.058], [1.275, 4.306, 19.368], [4.544, 1.872, 21.595], [8.924, 0.527, 24.492], [9.609, 4.271, 19.974], [10.95, 8.894, 22.713], [9.048, 3.654, 24.706], [8.517, 6.854, 19.552], [2.019, 0.497, 21.296], [2.147, 0.752, 18.714], [3.205, 7.27, 23.789], [2.2, 9.201, 23.537], [8.751, 5.185, 18.27], [4.77, 4.169, 18.504], [4.914, 7.651, 14.582], [0.496, 1.415, 11.285], [8.2, 5.934, 14.996], [3.132, 8.628, 16.744], [7.757, 9.867, 11.397], [9.277, 1.076, 12.766], [7.209, 1.11, 20.754], [8.702, 9.471, 16.689], [2.205, 0.876, 16.128], [5.154, 7.046, 19.701], [5.512, 1.437, 14.569], [9.277, 4.588, 16.325], [5.076, 4.154, 13.747], [8.154, 1.65, 15.212], [0.688, 3.202, 17.773], [1.525, 6.699, 16.389]]}, "run_times": ["melt and quench of 2 cells with the learned potential PET-MAD, 64 runs (160 atoms): 2,989 to 5,808 s each on 4 vCPUs (AMD EPYC, Intel Xeon).", "r²SCAN relaxation, 128 runs (160 atoms): 133 to 1,210 s each on 16 vCPUs (AMD EPYC, Intel Xeon).", "HSE06 single point, 4 runs (160 atoms): 426 to 1,100 s each on 16 vCPUs (AMD EPYC, Intel Xeon)."]}